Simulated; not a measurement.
{"film": "amorphous InGaZnO₄ (cooled at 270 K/ps)", "defect": "one added H", "method": "Plane-wave PAW DFT in VASP 6.6.1, with the potentials In_d, Ga_d_GW, Zn, O and H, at 450 eV, in a periodic amorphous cell of about 72 metal atoms, made self-consistent at the one k-point (¼, ¼, ¼). Each run begins with a rough one in PBEsol, which in a charged cell gives a BRMIX warning, as it starts from neutral atoms. Every run is a single point at a structure that r²SCAN relaxed in our DFT code, in a cell that a learned potential had quenched. A defect's structure is a minimum from a search about one site. It needn't be the lowest there, nor its charge the stable one. The cell has one defect for about 100 O, and a uniform background cancels any charge. Its O are matched to the perfect film's by the least movement, which also names any vacant site, and a distance from the defect is from the nearest of that site and its H. The O K edge is the absorption of X-rays by one O's 1s electron, in the dipole approximation, as the mean of three polarisations. The cell is made self-consistent, without spin, with a whole 1s electron or half of one taken from that O and from the cell, in the meta-GGA r²SCAN or LAK. With that density held, the empty levels are found at four special k-points. A line's energy is its level, plus the cost in total energy of the whole hole in the same functional, plus one constant for each method, which puts crystalline ZnO's highest peak at 537.6 eV, the median of seven published spectra, which span 1.1 eV. Lines are Gaussians, 1 eV wide at half height, and there are no vibrations or excitations of a second electron. Everything is for 528 to 548 eV. The edge is where the cross-section first reaches 0.25 Mb, the mean energy is weighted by it, and a peak is a maximum that stands out by 3% of the highest. An initial-state shift is the depth of r²SCAN's 1s level with no hole, less the mean in the perfect cell. For that, the levels of the half of the atoms that lie furthest from the defect are aligned with the perfect cell's. The O is the hydroxyl's, or at a vacancy the one within 4 Å whose level the vacancy changes most, up or down. It's compared with the O at the same site of the perfect film. A film's spectrum would be the mean over all its O. The initial-state shifts aren't corrected for the charged defect's periodic images or background. In, Ga and Zn count as bonded to O within 2.65, 2.35 and 2.5 Å, and to H within 2.45, 2.2 and 2.25, and H to O within 1.3.", "film's_making": "The film is modelled by 8 cubic, periodic and stoichiometric cells of 168 atoms, with no surface and no hydrogen of their own. A learned potential cooled each from a melt, at 270 K/ps from 1,900 to 700 K, at no pressure. r²SCAN relaxed the cells to zero pressure, though a cube keeps a shear stress of about 1 GPa, and aged them: it put a vacancy (neutral, and +2) or a proton at each O, or a hydride beside each metal atom, relaxed, undid that and relaxed again, and kept any form that was over 0.04 eV lower with no O–O or metal–metal bond. A wider search can still find lower ones. A sputtered or ALD film isn't made so, and its structure may differ.", "known_errors": "At three sites in r²SCAN with a whole hole, a 3×3×3 mesh in place of the four k-points changed the cross-section by 1% on average, and moved the edge and peaks by at most 0.1 eV, though a faint peak can come or go. No larger cell was tried, and no second code has repeated a spectrum.", "lab_check": "Six measured peaks of crystalline β-Ga₂O₃, In₂O₃ and Mg(OH)₂ were compared with our nearest ones. On the scale that we had fixed beforehand, from the highest peaks of ZnO and MgO, r²SCAN's with a whole hole were 1.0 eV off on average, or 30% of the peaks' spacing, which misses our bar of 15%. That matched different peaks of MgO, so after seeing the spectra we set the scale here on ZnO alone. On it the miss is 0.5 eV (15%) with a whole hole in either functional, which is no fresh test. Half a hole does as well on the oxides, but gives no separate first peak in the hydroxide. The heights weren't checked, and we found no measured spectrum of a film like these or of a defect.", "series": "O K edges: added H atoms in amorphous InGaZnO₄ (cooled at 270 K/ps)", "cell": {"name": "cell 3, site 91", "atoms_with_no_defect": "In24 Ga24 Zn24 O96", "side_Å": 13.01, "film's_density_g/cm³": 5.75}, "charge": "+1", "hydrogen_is": "a hydroxyl", "atoms_within_4_Å_of_the_defect_or_described_below,_by_their_numbers_in_this_cell,_xyz_in_Å": "H 168: 0.00 0.00 0.00; O 118: 0.01 0.53 -0.87; O 151: 0.13 -1.07 1.12; Ga 25: -0.58 -0.71 -2.14; Zn 51: 1.71 -1.84 0.14; O 72: 0.47 -2.10 -1.61; Zn 59: 0.56 -0.11 2.66; In 7: 1.60 1.92 -1.18; O 75: -2.90 -0.29 0.88; O 158: 1.72 1.39 2.17; O 104: -2.45 1.89 -1.07; O 157: 3.13 0.97 -0.09; O 91: -2.37 -1.23 -2.14; O 148: 0.03 3.46 0.03; In 15: -0.66 -2.94 1.73; Ga 37: -3.05 -1.61 -0.44; O 99: 2.90 -1.27 1.68; Ga 31: -1.13 3.12 -1.39; Ga 30: -3.29 1.49 0.49; O 141: -2.01 -3.09 -0.04; O 139: 0.14 2.65 -2.69; O 78: -0.03 -0.24 -3.84; O 115: 0.85 -3.74 0.47; Ga 43: 3.43 0.52 1.72; O 156: 3.22 -1.83 -1.33; O 113: -2.56 2.43 1.87", "about_this_form": ["The film doesn't go back once this defect is undone, so its changes include a lasting rearrangement."], "O": "atom 118", "is": "a hydroxyl's O", "neighbours_(and_how_many_O_each_metal_has)": "Ga at 1.87 Å (4 O), In at 2.14 Å (6 O); H at 1.022 Å", "from_the_defect_Å": 1.02, "in_the_perfect_film": "Ga at 1.82 Å (4 O), In at 2.02 Å (6 O), Zn at 2.06 Å (5 O)", "moved_from_there_Å": 0.58, "initial-state_shift_in_r²SCAN_eV": 0.3, "of_which_the_change_from_the_perfect_film_eV": 1.08, "absorption_in_the_perfect_film": {"cross-section_in_Mb_at_every_0.5_eV_from_528_eV": {"r²SCAN, whole hole": "0.00 0.00 0.00 0.00 0.01 0.04 0.09 0.18 0.33 0.61 0.95 0.92 0.75 0.72 0.80 0.76 0.67 0.61 0.60 0.60 0.59 0.62 0.64 0.68 0.67 0.63 0.61 0.61 0.59 0.46 0.34 0.29 0.31 0.35 0.37 0.38 0.36 0.33 0.31 0.31 0.33", "r²SCAN, half a hole": "0.00 0.00 0.00 0.01 0.03 0.06 0.11 0.18 0.29 0.52 0.77 0.86 0.80 0.87 0.98 0.94 0.79 0.68 0.66 0.67 0.72 0.73 0.72 0.74 0.78 0.79 0.80 0.85 0.77 0.56 0.42 0.40 0.41 0.44 0.46 0.44 0.40 0.36 0.34 0.35 0.36", "LAK, whole hole": "0.00 0.00 0.00 0.00 0.01 0.04 0.10 0.20 0.34 0.65 0.95 0.86 0.71 0.71 0.79 0.76 0.67 0.61 0.59 0.58 0.57 0.58 0.60 0.64 0.64 0.60 0.57 0.59 0.57 0.46 0.34 0.29 0.31 0.34 0.36 0.37 0.35 0.31 0.29 0.30 0.33"}, "peaks_in_eV_(and_Mb)": {"r²SCAN, whole hole": "533.2 (0.98), 535.1 (0.81), 539.7 (0.68), 545.5 (0.38)", "r²SCAN, half a hole": "533.4 (0.86), 535.1 (0.99), 541.5 (0.85), 545.0 (0.46)", "LAK, whole hole": "533.1 (0.96), 535.1 (0.79), 539.7 (0.65), 545.5 (0.37)"}, "edge_eV": {"r²SCAN, whole hole": 531.76, "r²SCAN, half a hole": 531.85, "LAK, whole hole": 531.71}, "mean_energy_eV": {"r²SCAN, whole hole": 538.54, "r²SCAN, half a hole": 538.83, "LAK, whole hole": 538.48}}, "absorption_with_the_defect": {"cross-section_in_Mb_at_every_0.5_eV_from_528_eV": {"r²SCAN, whole hole": "0.00 0.00 0.00 0.00 0.00 0.00 0.00 0.01 0.03 0.08 0.18 0.33 0.59 0.86 0.78 0.65 0.64 0.67 0.70 0.72 0.80 0.90 0.94 0.97 1.12 1.25 1.08 0.87 0.71 0.56 0.44 0.44 0.50 0.45 0.35 0.31 0.32 0.36 0.36 0.33 0.31", "r²SCAN, half a hole": "0.00 0.00 0.00 0.00 0.00 0.00 0.01 0.02 0.05 0.10 0.17 0.29 0.49 0.67 0.72 0.70 0.71 0.73 0.66 0.61 0.63 0.70 0.76 0.82 0.98 1.11 1.13 1.15 1.26 1.15 0.84 0.73 0.72 0.62 0.49 0.44 0.46 0.47 0.43 0.39 0.36", "LAK, whole hole": "0.00 0.00 0.00 0.00 0.00 0.00 0.00 0.01 0.02 0.07 0.16 0.30 0.54 0.85 0.81 0.66 0.64 0.68 0.73 0.75 0.81 0.88 0.88 0.88 1.05 1.21 1.05 0.84 0.70 0.57 0.45 0.44 0.50 0.46 0.36 0.31 0.32 0.35 0.36 0.33 0.30"}, "peaks_in_eV_(and_Mb)": {"r²SCAN, whole hole": "534.6 (0.87), 540.4 (1.25), 544.1 (0.50), 546.7 (0.36)", "r²SCAN, half a hole": "536.3 (0.73), 542.1 (1.27)", "LAK, whole hole": "534.6 (0.88), 540.5 (1.21), 544.1 (0.50), 546.7 (0.36)"}, "edge_eV": {"r²SCAN, whole hole": 533.26, "r²SCAN, half a hole": 533.37, "LAK, whole hole": 533.34}, "mean_energy_eV": {"r²SCAN, whole hole": 539.71, "r²SCAN, half a hole": 540.35, "LAK, whole hole": 539.72}}, "change_from_the_perfect_film_eV": {"edge": {"r²SCAN, whole hole": 1.5, "r²SCAN, half a hole": 1.52, "LAK, whole hole": 1.62}, "mean energy": {"r²SCAN, whole hole": 1.16, "r²SCAN, half a hole": 1.52, "LAK, whole hole": 1.23}}, "run_times": ["r²SCAN ground state, with core levels and field gradients, in VASP, 2 runs (168 to 169 atoms): 626 to 951 s each on 16 vCPUs (AMD EPYC).", "r²SCAN single point with a core hole, and its absorption at that density, in VASP, 2 runs (168 to 169 atoms): 2,104 to 2,444 s each on 16 vCPUs (AMD EPYC).", "r²SCAN single point with half a core hole, and its absorption at that density, in VASP, 2 runs (168 to 169 atoms): 1,474 to 2,064 s each on 16 vCPUs (Intel Xeon).", "LAK single point with a core hole, and its absorption at that density, in VASP, 2 runs (168 to 169 atoms): 2,681 to 3,738 s each on 16 vCPUs (AMD EPYC, Intel Xeon).", "LAK ground state, with core levels and field gradients, in VASP, 2 runs (168 to 169 atoms): 549 to 940 s each on 16 vCPUs (AMD EPYC, Intel Xeon)."]}